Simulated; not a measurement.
{"formula": "Ti2AlC", "space_group": "P6_3/mmc", "property": "the elastic constants, and the bulk, shear and Young's moduli", "method": {"name": "small strains, starting from the crystal as relaxed in r²SCAN+D3", "program": "our DFT code", "run_in": "r²SCAN+D3", "as_run": ["Our DFT code strained the relaxed crystal, in r²SCAN+D3."], "in_general": "The cell is strained slightly along each independent direction, its atoms are relaxed, and the elastic constants are read from the stresses, in the ground state's own method and magnetic order. The moduli are Hill's means for a dense polycrystal at 0 K. They say how a perfect crystal gives at first, and nothing of when it yields or breaks. Our DFT code, VASP or ABINIT gives the forces and stresses, and our own scripts fit the constants to them. Outside our DFT code they also relax the atoms, and they correct VASP's stress for its cutoff."}, "notes": ["Our DFT code strained the relaxed crystal, in r²SCAN+D3."], "values": {"bulk_modulus_in_GPa": 152, "shear_modulus_in_GPa": 128, "Young's_modulus_in_GPa": 300}, "structure": {"cell": {"a": 3.039, "c": 13.636}, "sites": [["Ti", "4f", "1/3", "2/3", 0.584], ["Al", "2c", "1/3", "2/3", 0.25], ["C", "2a", 0, 0, 0]], "relaxed_in": "r²SCAN+D3", "starting_structure": "a calculated one from the Materials Project"}, "notes_on_the_results": {"notes": ["Elastic constants in GPa (atoms relaxed under strains of about 2%, x along a and y in the plane of a and b): C₁₁ = 335, C₁₂ = 67.9, C₁₃ = 65.6, C₃₃ = 305, C₄₄ = 125.", "A polycrystal, by Hill's mean: bulk modulus 152 GPa, shear modulus 128 GPa, Young's modulus 300 GPa, Poisson's ratio 0.17."]}, "run_times": {"this_calculation": ["Our DFT code, r²SCAN+D3 relaxation in a fixed cell for the elastic constants, 4 runs (8 atoms, 2,420 k-points): from 9 s (3 steps) to 47 s (4 steps) on 16 vCPUs (AMD EPYC), summing to 1.9 min."]}}